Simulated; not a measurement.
{"formula": "Cu2MgSiSe3S", "space_group": "Cm", "property": "point defect", "of": {"defect": "Al on Mg's site"}, "method": {"name": "DD-RSH-CAM supercell at one k-point, with the atoms held where r²SCAN left them after a search in PBEsol, and corrected for its size", "program": "VASP 6.6.1, with our DFT code for the band gap and the permittivities, and pydefect 0.10.1 for the correction", "known_error": "Seventeen donors' levels were 0.19 eV from measured ones on average, but the six deeper than 0.1 eV were 0.4 off and the worst 1.7."}, "notes": ["Charges from +1 to −3 were calculated, in a supercell of 48 atoms whose images lie 10.3 Å apart. There, at one mean-value k-point, away from Γ, VASP relaxed 19 defect structures with PBEsol, and then, with r²SCAN, the best at each charge that the defect held. A relaxation stops, often at its first step in the second functional, once it is predicted to gain under 4 meV more in the first or 8 meV in the second, and that gain is counted. One that runs out of steps may have up to 50 meV left. The size correction (after Kumagai and Oba) uses a static permittivity of 8.8 to 9.1 by axis.", "Only the nearest neighbours are listed, so longer bonds may be left out.", "The remaining notes are on the crystal's structure and ground state.", "r²SCAN puts Cu's and Ag's filled d levels too high, so such a compound's gap is typically 0.6 to 1.1 eV too narrow, and can close."], "caution": "Some of these results are doubtful; see the notes after them.", "structure": {"cell": {"a": 7.922, "b": 7.937, "c": 6.629, "beta": 126.18}, "sites": [["Cu", "4b", 0, 0.2359, 0], ["Mg", "2a", 0.4812, 0, 0.4739], ["Si", "2a", 0.9988, 0, 0.4828], ["Se", "2a", 0.6395, 0, 0.2252], ["Se", "4b", 0.1235, 0.2298, 0.7423], ["S", "2a", 0.0955, 0, 0.2384]], "relaxed_in": "r²SCAN", "starting_structure": "a calculated one from the Open Quantum Materials Database"}, "values": {"host_band_gap_eV": 2.85, "stable_charges": [1, 0, -1], "transition_levels": [{"charges": "+1/0", "above_valence_band_eV": 2.48, "below_conduction_band_eV": 0.38}, {"charges": "0/-1", "above_valence_band_eV": 2.84, "below_conduction_band_eV": 0.01}]}, "ground_state": {"method": "r²SCAN", "program": "our DFT code", "energy_above_hull_meV_per_atom": 20, "magnetic_order": "none"}, "notes_on_the_results": {"notes": ["VASP then ran DD-RSH-CAM on six of the defect's structures and on the perfect cell, with the atoms held. Those are the states that were stable in r²SCAN or might become so, and the hybrid hasn't tested any other charge. The valence-band top is the perfect cell's highest level, moved by r²SCAN's step from its k-point to the true top, and the gap of 2.9 eV is DD-RSH-CAM's by our DFT code. DD-RSH-CAM's share of exact exchange falls from 100% at short range to 14% at long range, which is the inverse of the crystal's electronic permittivity, and is half way between at 0.4 Å. In our tests DD-RSH-CAM gives Cu₂O its measured gap, but makes those of CuCl, CuBr and CuI 0.5 to 0.8 eV too wide.", "As the Fermi level rises through the gap, the defect's charge goes from +1 to 0, then −1. (+1/0) lies 2.48 eV above the valence-band top and 0.38 eV below the conduction-band bottom. (0/−1) lies 2.84 eV above the valence-band top and 0.01 eV below the conduction-band bottom.", "Counting from the valence-band top, the study from r²SCAN's energies, in HSE06's gap of 2.2 eV, has (+1/0) at 1.91 eV; (0/−1) unsettled at 2.21 eV. That puts (+1/0) 0.30 eV below HSE06's conduction-band bottom. That study's energy at a charge of 0 isn't plain r²SCAN's, whose self-interaction tends to spread a carrier. The trapped electron's energy is taken from its orbital, as calculated in the same structure without that carrier. Not all of that study's levels are settled.", "At a charge of +1, it has 1 S at 2.35 Å and 3 Se at 2.46 Å, where Mg had 1 S at 2.48 Å and 3 Se at 2.59 Å. At a charge of 0, with one unpaired electron and 41% of the atoms' spin on one Al and one Si, it has 1 S at 2.35 Å and 3 Se at 2.46 to 2.52 Å, where Mg had 1 S at 2.48 Å and 3 Se at 2.59 Å. At a charge of −1, it has 1 S at 2.28 Å, 1 Si at 2.42 Å and 2 Se at 2.53 Å, where Mg had 1 S at 2.48 Å and 3 Se at 2.59 Å (of which 1 Se is now 3.26 Å away), and lies 0.9 Å off the site.", "With self-interaction taken out, the study in r²SCAN traps an electron 0.30 eV from the conduction-band bottom, at a charge of 0. Methods can differ by half an eV or more on such a carrier, even on one structure.", "At a charge of −3 at least one starting structure didn't settle, or rearranged the whole cell, and is left out.", "The level (0/−1) lies so near the conduction-band bottom that the charge −1 may not be stable."]}, "run_times": {"this_property": ["Our DFT code, r²SCAN DFPT permittivity and Born charges with their ground state (8 atoms, 128 k-points, further k-points of its own for the field's response): 37 s on 16 vCPUs (AMD EPYC).", "Our DFT code, RPA@r²SCAN dielectric matrix at one q-point with its ground state (8 atoms, 4 k-points, 702 empty bands, 150 eV screening cutoff): 24 s on 16 vCPUs (AMD EPYC).", "Our DFT code, DD-RSH-CAM single point (8 atoms, 100 k-points): 80 s on 16 vCPUs (AMD EPYC).", "Our DFT code, DD-RSH-CAM's screened stand-in single point with band energies (8 atoms, 100 k-points, bands at 3 k-points): 2.2 min on 16 vCPUs (AMD EPYC).", "Our DFT code, r²SCAN single point (8 atoms, 60 k-points): 13 s on 4 vCPUs (AMD EPYC).", "Our DFT code, HSE06 single point with band energies (8 atoms, 100 k-points, bands at 3 k-points): 94 s on 16 vCPUs (AMD EPYC).", "Our DFT code, r²SCAN single point with band energies (8 atoms, 5×5×5 k-mesh, bands at 4 k-points): 16 s on 4 vCPUs (AMD EPYC).", "Our DFT code, r²SCAN DFPT Γ-point phonons, permittivity and Born charges with their ground state (8 atoms, 128 k-points, further k-points of its own for the field's response): 67 s on 16 vCPUs (AMD EPYC).", "pydefect, finite-size charge corrections, 27 runs: 2 to 3 s each on 4 vCPUs (AMD EPYC), summing to 61 s.", "Its runs, timed or not, include those on the perfect crystal, and the semilocal search for the defect's structures."]}}